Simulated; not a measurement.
{"formula": "Tl5AuCl8", "space_group": "I-4", "property": "Bader charges", "method": {"name": "r²SCAN+rVV10, with Bader's analysis of the density", "program": "our DFT code", "known_error": "In our tests on over 100 crystals, our DFT code's and VASP's mean charges of an element differed by 0.01 e in the median, and by about 0.3 e at most, in perchlorates, where our DFT code's match a calculation with all the electrons."}, "notes": ["Sites are numbered by element in the order of the structure's list, and are given only where an element's atoms differ by 0.05 e or more.", "A Bader charge is not an oxidation state: in a salt it's usually smaller, and in an alloy it also counts how the atoms share the space.", "Our own script averages the atoms' charges, and gives any maximum of the density on a bond between two like atoms of a non-metal or metalloid to those atoms.", "The values leave out spin–orbit coupling."], "caution": "The crystal's structure or ground state is in some doubt; see the notes after the results.", "structure": {"cell": {"a": 8.954, "c": 10.059}, "sites": [["Tl", "2a", 0, 0, 0], ["Tl", "8g", 0.1019, 0.255, 0.6018], ["Au", "2c", 0, 0.5, 0.25], ["Cl", "8g", 0.0599, 0.2492, 0.2539], ["Cl", "8g", 0.0702, 0.311, 0.8959]], "relaxed_in": "r²SCAN+rVV10", "starting_structure": "a calculated one from the Alexandria database"}, "values": {"mean_charges_e": {"Tl": 0.73, "Au": 0.84, "Cl": -0.56}, "charges_of_unlike_sites_e": {"Cl1": -0.43, "Cl2": -0.69}, "mean_basin_volumes_Å3": {"Tl": 30.9, "Au": 21.3, "Cl": 28.4}}, "ground_state": {"method": "r²SCAN+rVV10", "program": "our DFT code", "energy_above_hull_meV_per_atom": 47, "magnetic_order": "none"}, "notes_on_the_results": {"notes": ["The remaining notes are on the crystal's structure and ground state.", "In our tests on compounds of Rh, Ir, Pd, Pt or Au with oxygen or a halogen, so narrow a gap in r²SCAN+rVV10 was typically 45 to 65% narrower than HSE06's, which may itself be too wide."]}, "run_times": {"this_property": ["Our DFT code, r²SCAN+rVV10 single point with Bader charges (14 atoms, 108 k-points): 47 s on 4 vCPUs (Intel Xeon)."]}}